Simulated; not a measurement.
{"formula": "Fe2TiSi", "space_group": "Fm-3m", "property": "point defect", "of": {"defect": "Ti vacancy"}, "method": {"name": "HSE06 supercell at one k-point, with the atoms held where r²SCAN left them after a search in PBEsol, and corrected for its size", "program": "VASP 6.6.1, with our DFT code for the band gap and the permittivities, and pydefect 0.10.1 for the correction", "known_error": "This sort of defect wasn't checked systematically, but donors' levels deeper than 0.1 eV were 0.3 eV from measured ones on average, and anion vacancies' 0.5 eV."}, "notes": ["Each charge's spin was chosen at a k-point that splits degenerate levels, and in PBEsol unless another came close there, so a higher one may be the true one.", "HSE06 may make the gap of a non-magnetic compound of Fe far too wide, as it does pyrite's by over 1 eV, so levels may lie nearer one edge or both than is given.", "The remaining notes are on the crystal's structure and ground state.", "In an intermetallic compound, boride, carbide or silicide of a transition metal, the gap in r²SCAN can be too wide as well as too narrow."], "structure": {"cell": {"a": 5.644}, "sites": [["Fe", "8c", 0.25, 0.25, 0.25], ["Ti", "4a", 0, 0, 0], ["Si", "4b", 0.5, 0.5, 0.5]], "relaxed_in": "r²SCAN", "starting_structure": "a calculated one from the Materials Cloud three-dimensional crystals database, as copied in the data set Massive Atomic Diversity"}, "values": {"host_band_gap_eV": 1.93}, "ground_state": {"method": "r²SCAN", "program": "our DFT code", "energy_above_hull_meV_per_atom": 0, "magnetic_order": "none"}, "notes_on_the_results": {"notes": ["Charges from +2 to −4 were calculated, in a supercell of 64 atoms whose images lie 9.8 Å apart. There, at one mean-value k-point, away from Γ, VASP relaxed 20 defect structures with PBEsol, and then, with r²SCAN, the best at each charge that the defect held. A relaxation stops, often at its first step in the second functional, once it is predicted to gain under 4 meV more in the first or 8 meV in the second, and that gain is counted. One that runs out of steps may have up to 50 meV left. The size correction (after Kumagai and Oba) uses a static permittivity of 49.", "VASP then ran HSE06 on seven of the defect's structures and on the perfect cell, with the atoms held. Those are the states that were stable in r²SCAN or might become so, and the hybrid hasn't tested any other charge. The valence-band top is the perfect cell's highest level, moved by r²SCAN's step from its k-point to the true top, and the gap of 1.9 eV is HSE06's by our DFT code.", "As the Fermi level rises through the gap, the defect's charge seems to go from +2 to +1, then 0, then −1, then −3. (+2/+1) isn't settled, and came out 0.15 eV above the valence-band top and 1.78 eV below the conduction-band bottom. (+1/0) isn't settled, and came out 0.78 eV above the valence-band top and 1.15 eV below the conduction-band bottom. (0/−1) isn't settled, and came out 1.01 eV above the valence-band top and 0.92 eV below the conduction-band bottom. (−1/−3) isn't settled, and came out 1.24 eV above the valence-band top and 0.69 eV below the conduction-band bottom. It takes more than one electron at once (negative U), and there the charge −2 lies 0.51 eV higher.", "Counting from the valence-band top, the study from r²SCAN's energies, in the same gap, has (+2/+1) at 0.38 eV; (+1/0) at 0.40 eV; (0/−1) at 0.79 eV; (−1/−3) at 0.90 eV; (−3/−4) at 1.10 eV.", "At a charge of 0, with two unpaired electrons, its 8 nearest Fe (at first 2.44 Å away) move about 0.1 Å inwards, and its 6 nearest Si (at first 2.82 Å away) move by under 0.05 Å on average. At a charge of −1, with one unpaired electron and 39% of the atoms' spin on eight Fe, its 8 nearest Fe (at first 2.44 Å away) move about 0.05 Å inwards, and its 6 nearest Si (at first 2.82 Å away) move by under 0.05 Å on average. At a charge of +1, with one unpaired electron and 38% of the atoms' spin on seven Fe, its 8 nearest Fe (at first 2.44 Å away) move about 0.1 Å inwards, and its 6 nearest Si (at first 2.82 Å away) move by under 0.05 Å on average. At a charge of +2, with four unpaired electrons, its 8 nearest Fe (at first 2.44 Å away) move about 0.1 Å inwards, and its 6 nearest Si (at first 2.82 Å away) move by under 0.05 Å on average. At a charge of −3, with one unpaired electron and 34% of the atoms' spin on eight Fe, its 8 nearest Fe (at first 2.44 Å away) move by under 0.05 Å on average, and its 6 nearest Si (at first 2.82 Å away) move about 0.05 Å inwards.", "At a charge of +2, +1, 0, −1 and −3 the host's own atoms have taken moments in the hybrid, which the runs without spin lack. That can make it far too stable, so these levels and energies can't be trusted. That near the valence-band top, and at so high a charge, (+2/+1) may not lie in the gap at all, given the error of the correction for the cell's size."]}, "run_times": {"this_property": ["Our DFT code, r²SCAN single point (4 atoms, 6×6×6 k-mesh): 4 s on 4 vCPUs (AMD EPYC).", "Our DFT code, HSE06 single point with band energies (4 atoms, 7×7×7 k-mesh, bands at 1 k-point): 14 s on 16 vCPUs (AMD EPYC).", "Our DFT code, r²SCAN single point with band energies (4 atoms, 432 k-points, bands at 4 k-points): 4 s on 4 vCPUs (AMD EPYC).", "Our DFT code, r²SCAN DFPT Γ-point phonons, permittivity and Born charges with their ground state (4 atoms, 8×8×8 k-mesh, further k-points of its own for the field's response): 17 s on 4 vCPUs (AMD EPYC).", "pydefect, finite-size charge corrections, 29 runs: 2 to 3 s each on 4 vCPUs, summing to 61 s.", "Its runs, timed or not, include those on the perfect crystal, and the semilocal search for the defect's structures."]}}